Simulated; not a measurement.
{"formula": "PdN2Se", "space_group": "Cmcm", "property": "optical response and colour of a metal", "method": {"name": "r²SCAN+rVV10", "program": "dft", "known_error": "In our tests on 21 metals, its reflectance near 633 nm missed the measured one by 4 percentage points in the median, but by 19 to 28 in copper, TiN and AuAl₂, and in an earlier test by 38 in VN."}, "notes": ["The spectrum is that of independent particles, without local fields or spin–orbit coupling. The free electrons' damping isn't calculated, but taken as 0.1 eV. The transitions between bands are smeared by 0.1 eV, and their lifetimes, which would smooth peaks and dips, are left out.", "A reflectance is a flat surface's at normal incidence, and the colour is that of its mirror reflection in daylight. They and ε are means over polarisations. The film is free-standing and has that mean ε, and the sunlight is AM1.5G. The sphere is far smaller than the wavelength, and a value for a range is a mean over photon energy. The dip is the lowest clear local minimum from 390 to 750 nm, and its place is only rough.", "Local fields would change ε most for light polarised perpendicular to its layers.", "The lowest plasmon is taken as the first energy at which ε₁ rises through zero with an ε₂ under 2, or under 5 if that zero is sharp. The strongest peak of energy loss can lie far higher. Over 8 eV ε₁ often grazes zero, so the plasmon can be many eV wide, and another zero could have counted. Its energy hasn't been tested against measurement."], "caution": "The crystal's structure or ground state is in some doubt; see the notes after the results.", "structure": {"cell": {"a": 3.322, "b": 20.325, "c": 5.486}, "sites": [["Pd", "4a", 0, 0, 0], ["N", "8f", 0, 0.3044, 0.1503], ["Se", "4c", 0, 0.5619, 0.25]], "relaxed_in": "r²SCAN+rVV10", "starting_structure": "a calculated one from the Alexandria database"}, "values": {"unscreened_plasma_energy_of_free_electrons_eV": 2.36, "least_unscreened_plasma_energy_over_polarisations_eV": 0.01, "polarisation_of_plasmon_and_onset": "along c", "lowest_plasmon_eV": 12.69, "interband_onset_eV": 0.78, "reflectance_percent": {"450 nm": 24, "550 nm": 24, "633 nm": 33, "650 nm": 33}, "permittivity_at_633_nm": {"ε1": 0.17, "ε2": 6.2}, "dip_in_reflectance": {"wavelength_nm": 520, "reflectance_percent": 18}, "interband_ε2": {"0.5 eV": 0.04, "0.75 eV": 0.38, "1 eV": 3.8, "1.25 eV": 6.4, "1.5 eV": 6.5, "2 eV": 5.3, "3 eV": 2.8, "5 eV": 4.2}, "colour_CIELAB": {"L*": 57, "a*": 13, "b*": 3, "C*": 13}, "sunlight_absorbed_by_an_opaque_piece_percent": 71, "daylight_through_a_10_nm_film_percent": 68, "width_of_hyperbolic_range_eV": 0.58, "absorption_of_a_small_sphere_in_water_um2_per_um3": {"400 to 700 nm": 21, "700 to 1350 nm": 8.0}, "mean_interband_ε2_from_800_to_2500_nm": 3.6}, "ground_state": {"method": "r²SCAN+rVV10", "program": "dft", "energy_above_hull_meV_per_atom": 118, "magnetic_order": "none"}, "notes_on_the_results": {"notes": ["The free electrons' plasma energy is 2.36 eV (2.3 along a, 0.0 along b and 3.4 along c). The plasmon is given for light polarised along c, where the crystal conducts best. That polarisation's ε₁ first rises through zero at 1.12 eV, but with an ε₂ of 6.0 that is too damped to count as a plasmon. The lowest zero that is sharp, or has little loss, is the plasmon at 12.69 eV. By axis, the lowest plasmons are: 0.62 eV along a, none under 8 eV along b and none under 8 eV (a zero at 1.12 eV is too damped) along c.", "Up to 8 eV, the mean ε₂ of the transitions between bands has local peaks of 7.4 at 1.8 eV, 4.8 at 2.6 eV and 4.6 at 4.8 eV. For light polarised along c, the ε₂ of the transitions between bands first reaches 1 at 0.78 eV. A clear window, in which it stays under 1 just above the plasmon, is looked for only where the plasmon lies under 5 eV.", "At 633 nm, by axis, ε is −4.6 + 13i along a, 5.2 + 0.89i along b and −0.08 + 4.2i along c. Depending on the polarisation, it reflects 55% along a, 16% along b and 29% along c, a contrast of 40 points by the unrounded values.", "Between 0.5 and 5 eV, a small sphere of it in water absorbs with its most prominent peak at 3.28 eV, where its cross-section for each volume is 32 μm² per μm³ and ε is 0.23 + 2.9i for the polarisation that absorbs most. By 5 eV that cross-section has risen further, to 47. The sphere's plasmon needs ε₁ near −3.5 and a small ε₂.", "From 0.3 eV, the lowest energy that is looked at, to 0.88 eV the crystal is hyperbolic: ε₁ is negative for one polarisation and positive for another, and in both larger in size than ε₂. The loss matters least at 0.60 eV, where ε is −0.95 + 2.4i along a, 4.3 + 0.11i along b and −22 + 5.1i along c. Its upper end is set by the negative ε₁, and just beyond it ε is −3.9 + 4.0i along c.", "The remaining notes are on the crystal's structure and ground state.", "The crystal's relaxation began in space group C2/m with 8 atoms in the primitive cell, and ended within 0.03 Å of the higher symmetry of space group Cmcm.", "The ground state's bands, in r²SCAN+rVV10, touch or overlap only slightly, and that functional can close a real gap."]}, "run_times": {"this_property": ["r²SCAN+rVV10 single point with independent-particle optics (8 atoms, 320 k-points, 80-point k-mesh for the optics, 107 bands, k·p interpolation between the k-points): 30 s on 16 vCPUs (AMD EPYC)."]}}